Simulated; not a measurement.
{"formula": "BaSrCoF6", "space_group": "P-31c", "property": "magnetic ground state among collinear orders", "method": {"name": "r²SCAN+U (U = 2.3 eV on Co)", "program": "dft", "known_error": "On oxides and halides with a U in our tests, it told rightly whether a magnet has a net moment or is an antiferromagnet in 158 of 184, missed measured ordered moments by 0.3 μB on average, and gave an order to 10 of 11 that really have none."}, "notes": ["The moments are spins alone, and a site's is that within a sphere whose radius is about 0.4 of its atom's shortest bond.", "In our tests on five chlorides and bromides, the gap in r²SCAN with a U was up to 1.5 eV too narrow. We have tested no fluoride, whose gap may be several eV too narrow."], "caution": "Some of these results are doubtful; see the notes after them.", "structure": {"cell": {"a": 5.928, "c": 10.647}, "sites": [["Ba", "2b", 0, 0, 0], ["Sr", "2c", "1/3", "2/3", 0.25], ["Co", "2d", "2/3", "1/3", 0.25], ["F", "12i", 0.0438, 0.3783, 0.6428]], "relaxed_in": "r²SCAN+U (U = 2.3 eV on Co)", "starting_structure": "a calculated one from the Alexandria database"}, "values": {"magnetic_order": "ferromagnetic", "kind_of_order_is_decided_in_this_method": false, "net_moment_μB_per_formula_unit": 3.0, "magnetisation_T": 0.22, "site_moments_μB": {"Co": 2.66}, "list_of_orders": [{"order": "spins opposed in none of the Co–Co pairs at 5.93 Å and all at 6.33 Å", "energy_meV_per_magnetic_atom": -0.1}, {"order": "spins opposed in 2/3 of the Co–Co pairs at 5.93 Å and 1/3 at 6.33 Å", "energy_meV_per_magnetic_atom": 0.0}, {"order": "spins opposed in 2/3 of the Co–Co pairs at 5.93 Å and half at 6.33 Å", "energy_meV_per_magnetic_atom": 0.0}, {"order": "spins opposed in none of the Co–Co pairs at 5.93 Å and half at 6.33 Å", "energy_meV_per_magnetic_atom": 0.0}, {"order": "parallel spins", "energy_meV_per_magnetic_atom": 0}]}, "ground_state": {"method": "r²SCAN+U", "program": "dft", "energy_above_hull_meV_per_atom": 108}, "notes_on_the_results": {"notes": ["By their coarse meshes of k-points, the list's energies can be several meV off.", "The lowest orders that were compared lie within 1 meV per magnetic atom of each other, so in this method the crystal would order only below about 10 K, if at all, unless other pairs of spins couple more strongly.", "The magnetic order is undecided, since the lowest states are too close to rank with confidence. One of them has opposed spins and no net moment, and the values are for another.", "No state is clearly lower than this one, of those found from seven collinear starts. The list's distances and energies, per Co, are from rougher runs with fewer k-points, on the structure relaxed from parallel spins. With the full k-points, and relaxed only where that promised a gain, the best other state lies 0.1 meV per Co lower. That is so slight that parallel spins are shown by convention. The list leaves out further states, from 0.0 up.", "The electrons with a U may settle in several states, and this is the lowest that a search found in this cell."]}}